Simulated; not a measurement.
{"formula": "Ca3Cu2Zn2As4", "space_group": "P-3m1", "property": "point defect", "of": {"defect": "Zn vacancy"}, "method": {"name": "r²SCAN supercell at one k-point, searched from several starting structures in PBEsol, corrected for its size, and set against HSE06's band edges", "program": "VASP 6.6.1, with our DFT code for the band edges and the permittivity, and pydefect 0.10.1 for the correction"}, "notes": ["Charges from +2 to −2 were calculated, in a supercell of 77 atoms whose images lie 11.0 Å apart. There, at one mean-value k-point, away from Γ, VASP relaxed 15 defect structures with PBEsol, and then, with r²SCAN, the best at each charge that the defect held. A relaxation stops, often at its first step in the second functional, once it is predicted to gain under 4 meV more in the first or 8 meV in the second, and that gain is counted. One that runs out of steps may have up to 50 meV left. The size correction (after Kumagai and Oba) uses a static permittivity of 17 to 21 by axis, from our DFT code's perturbation theory with r²SCAN. That functional gives this crystal a direct gap of only 0.21 eV, so the permittivity is a rough one, from a coarse k-mesh that avoids the points of high symmetry.", "At a charge of 0 or above, the vacancy's holes can bond the anions around it in many ways. So further starting structures brought those anions together, or moved one towards the empty site. The most promising new structures, if any, were also relaxed in r²SCAN, and count where it finds them clearly lower. A still lower one isn't ruled out."], "caution": "Some of these results are doubtful; see the notes after them.", "values": {"host_band_gap_eV": 0.67, "stable_charges": [0, -1, -2], "transition_levels": [{"charges": "0/-1", "above_valence_band_eV": 0.01, "below_conduction_band_eV": 0.66, "kind": "shallow acceptor"}, {"charges": "-1/-2", "above_valence_band_eV": 0.04, "below_conduction_band_eV": 0.63, "kind": "shallow acceptor"}], "formation_energy_with_fermi_level_at_valence_band_top_eV": {"0": 0.12, "-1": 0.13, "-2": 0.17}, "formation_energy_with_fermi_level_in_mid_gap_eV": -0.5, "growth_for_these_energies": {"favours_the_defect": "most", "chemical_potentials_from_elements_at_0_K_eV": {"Zn": -0.71}, "in_equilibrium_with": ["solid CaCuAs from the Materials Project", "solid CaAs₃ from the Materials Project", "solid CaAs from the Materials Project"]}, "opposite_growth": {"chemical_potentials_from_elements_at_0_K_eV": {"Zn": -0.2}, "in_equilibrium_with": ["solid Ca₂CuZn₂As₃ (structure by analogy)", "solid Cu₃Zn (structure by analogy)", "solid Ca₂ZnAs₂ (structure by analogy)"], "adds_to_formation_energy_eV": 0.51}}, "structure": {"cell": {"a": 4.155, "c": 14.911}, "sites": [["Ca", "1a", 0, 0, 0], ["Ca", "2c", 0, 0, 0.2661], ["Cu", "2d", "1/3", "2/3", 0.1347], ["Zn", "2d", "1/3", "2/3", 0.5616], ["As", "2d", "1/3", "2/3", 0.3876], ["As", "2d", "1/3", "2/3", 0.8669]], "relaxed_in": "r²SCAN", "starting_structure": "a calculated one from the Open Quantum Materials Database"}, "ground_state": {"method": "r²SCAN", "program": "our DFT code", "energy_above_hull_meV_per_atom": 0, "magnetic_order": "none"}, "notes_on_the_results": {"notes": ["Aligned by the mean electrostatic potential, HSE06's valence-band top lies 0.24 eV below r²SCAN's, and its conduction-band bottom 0.21 eV above r²SCAN's, whose gap is 0.21 eV with the supercell's settings. Unless it is said below, a deep level stays put while those edges move, so its depth changes by that edge's shift.", "The level (0/−1) is shallow: no deeper state of its hole was found by a search that began in PBEsol, and a hydrogen-like model with a calculated band mass of 0.25 free-electron masses binds it by under 0.01 eV. The level (−1/−2) is shallow: no deeper state of its hole was found by a search that began in PBEsol, and a hydrogen-like model with a calculated band mass of 0.25 free-electron masses binds it by roughly 0.039 eV.", "At a charge of −2, its 4 nearest As (at first 2.52 to 2.59 Å away) move about 0.05 Å outwards, and its 3 nearest Zn (at first 3.02 Å away) move about 0.2 Å inwards.", "With the Fermi level at the valence-band top, the formation energy is 4.39 eV at a charge of +2. By these runs that charge is never stable, and in a larger cell the defect may not keep it.", "With the Fermi level less than 0.58 eV below the conduction-band bottom its energy is below zero, so it would form until it had pushed the Fermi level back.", "The remaining notes are on the crystal's structure and ground state.", "In r²SCAN, a gap as narrow as this crystal's is often half the real one, or less."], "on_the_method": {"known_error": "This sort of defect wasn't checked systematically, but donors' levels deeper than 0.1 eV were 0.4 eV from measured ones on average, and anion vacancies' 0.6 eV; formation energies were 0.5 eV off for Schottky and Frenkel pairs, nearly all in halides, and a like calculation of neutral oxygen vacancies was 0.8 eV off."}}, "run_times": {"this_property": ["Our DFT code, r²SCAN single point (11 atoms, 72 k-points): 8 s on 4 vCPUs (AMD EPYC).", "Our DFT code, HSE06 single point with band energies, 3 runs (11 atoms, 98 k-points): from 69 s (bands at 1 k-point) to 2.2 min (bands at 4 k-points) on 16 vCPUs (AMD EPYC), summing to 4.7 min.", "Our DFT code, r²SCAN single point with band energies (11 atoms, 98 k-points, bands at 4 k-points): 7 s on 4 vCPUs (AMD EPYC).", "Our DFT code, r²SCAN DFPT permittivity and Born charges with their ground state (11 atoms, 54 k-points): 3.0 min on 16 vCPUs (AMD EPYC).", "Our DFT code, r²SCAN DFPT Γ-point phonons with their ground state (11 atoms, 54 k-points): 8.1 min on 16 vCPUs (AMD EPYC).", "pydefect, finite-size charge corrections, 10 runs: 2 to 3 s each on 4 vCPUs (AMD EPYC), summing to 24 s.", "Its runs, timed or not, include those on the perfect crystal, and any on an element, but not those behind its hull of competing phases."]}}